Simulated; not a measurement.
{"formula": "Ba3CaIr2O9", "space_group": "P-3m1", "property": "orbital make-up of the electronic states", "method": {"name": "r²SCAN, with Löwdin's projections of the states", "program": "our DFT code", "known_error": "In our tests on 61 crystals, our DFT code and VASP agreed within 0.05 eV on a centre and 1 point on a share nine times in ten, but another choice of orbitals often changes a share by 10 to 60% of itself, and typically moves a centre by 0.1 eV, or by 0.3 for an early metal's d and 0.7 for a metal's p."}, "notes": ["Our DFT code projects the states on free atoms' orbitals, made orthogonal by Löwdin's method, and our own script averages over energy, so counts and shares are approximate.", "A shell's centre is the mean energy of the middle 80% of its filled states, over all its element's atoms, and its marks are the means around their 10% and 90% points. Its count includes its share of the bonds, so a formally empty shell has one too.", "What a shell has below the lowest energy that is counted, as in the 2s bands of N, O and F, is left out, so its count can be short.", "Energies are from the Fermi level, and states are counted down to −12 eV, or −17 for Ba 5p. A shell may have gaps between its marks, so its centre is a mean and needn't be a level. Weight in a distant band can pull a mark far out, and the centre too.", "Densities of states are of both spins, and are converged to about 5%, except beside narrow peaks and in dips. Those at the Fermi level are averaged over about 0.1 eV, so beside a steep edge they take in its tail.", "The rest of the states lies in shells that aren't named, such as most elements' outer s, or in no orbital, as between the atoms. Most metals' empty p shells aren't projected on, so their neighbours' counts and shares take in part of that weight.", "The empty d shells of Ba and Ca are projected on for the shares, and not for the counts.", "The d shells of Ba and Ca are wide enough to take in part of the neighbours' states, so their weight at the Fermi level can be too high.", "These states are calculated without spin–orbit coupling, which would split Ba 5p and Ir 5d.", "The remaining notes are on the crystal's structure and ground state.", "Without a U, r²SCAN can turn an insulating oxide or halide with moments into a metal.", "The magnetic orders were compared without spin–orbit coupling, which is strong on Ir, and can change which is lowest.", "r²SCAN can give a metal moments that are too large, or that the real one lacks, and can choose the wrong order."], "caution": "The crystal's structure or ground state is in some doubt; see the notes after the results.", "values": {"filled_shells": {"Ba 5p": {"electrons_per_atom": 5.9, "centre_eV": -11.95, "lower_mark_eV": -12.2, "upper_mark_eV": -10.9}, "Ir 5d": {"electrons_per_atom": 6.3, "centre_eV": -4.67, "lower_mark_eV": -7.3, "upper_mark_eV": -0.5}, "O 2p": {"electrons_per_atom": 5.1, "centre_eV": -3.54, "lower_mark_eV": -6.6, "upper_mark_eV": -1.4}}, "states_at_the_fermi_level_per_eV_per_atom": 0.16, "mean_states_per_eV_per_atom_in_ranges_from_the_fermi_level": {"−1.5 to 0 eV": 0.33, "−0.3 to 0 eV": 0.18, "0 to 0.3 eV": 0.2, "0 to 1.5 eV": 0.18}, "shares_at_the_fermi_level_percent": {"Ir 5d": 50, "O 2p": 44, "Ba 5d": 3, "Ca 3d": 1, "the rest": 2}, "states_at_the_fermi_level_per_eV_per_atom_of_its_element": {"Ba 5d": 0.025, "Ca 3d": 0.016, "Ir 5d": 0.61, "O 2p": 0.12}}, "structure": {"cell": {"a": 5.826, "c": 7.165}, "sites": [["Ba", "1a", 0, 0, 0], ["Ba", "2d", "1/3", "2/3", 0.3349], ["Ca", "1b", 0, 0, 0.5], ["Ir", "2d", "1/3", "2/3", 0.8416], ["O", "3e", 0.5, 0, 0], ["O", "6i", 0.1787, 0.8213, 0.6861]], "relaxed_in": "r²SCAN", "starting_structure": "a calculated one from the Materials Project"}, "ground_state": {"method": "r²SCAN", "program": "our DFT code", "energy_above_hull_meV_per_atom": 2, "magnetic_order": "antiferromagnetic", "kind_of_order_is_decided_in_this_method": false}, "notes_on_the_results": {"notes": ["Within 1.5 eV of the Fermi level the density of states, per eV and atom and averaged over about 0.1 eV, is highest (0.70) at −0.60 eV. It stays above half of that from −0.83 to −0.33 eV. Within 1.5 eV of the Fermi level it is lowest (0.000) at +1.45 eV.", "The remaining notes are on the crystal's structure and ground state.", "The magnetic order is undecided, since the lowest states are too close to rank with confidence.", "The Ir ions lie on a symmetry axis and, by a rough count from the net moment, may have their d level partly filled, and no run started from a Jahn–Teller distortion that alternates from ion to ion. So r²SCAN could have missed a gap that needs such a distortion, or an order of the orbitals or charges.", "Spin–orbit coupling takes the ground state's density of states at the Fermi level from 0.16 to 0.21 per eV per atom.", "By the formula's charges, its Ir has four 5d electrons, and in an octahedron spin–orbit coupling usually leaves such an ion with no moment (J = 0). So the real crystal may well have no moments on Ir, and no order of them. In our tests K₂OsBr₆ and Ba₂YIrO₆ kept their moments even with the coupling, though both are really non-magnetic (Warzanowski et al., doi:10.1103/PhysRevB.108.125120, 2023; and Hammerath et al., arXiv:1707.06027, 2017)."]}, "run_times": {"this_property": ["Our DFT code, r²SCAN single point with density of states, 2 runs (30 atoms, 147 k-points, 845-point k-mesh for the density of states, spin-polarised): 53 to 63 s each on 16 vCPUs (AMD EPYC).", "Of these, the runs added for the analysis of the shells (methods run: r²SCAN) used 14 vCPU-minutes.", "Of these, the runs added for the analysis of the Fermi level (methods run: r²SCAN) used 17 vCPU-minutes.", "A calculation may also rest on runs that weren't added for it."]}}